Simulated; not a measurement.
{"formula": "Zr2FeCo3", "space_group": "P6_3/mmc", "property": "Bader charges", "method": {"name": "r²SCAN, with Bader's analysis of the density", "program": "our DFT code", "known_error": "In our tests on over 100 crystals, our DFT code's and VASP's mean charges of an element differed by 0.01 e in the median, and by about 0.3 e at most, in perchlorates, where our DFT code's match a calculation with all the electrons."}, "notes": ["Sites are numbered by element in the order of the structure's list, and are given only where an element's atoms differ by 0.05 e or more.", "A range is over the atoms of one site, which the magnetic order or its distortion makes unlike.", "A Bader charge is not an oxidation state: in a salt it's usually smaller, and in an alloy it also counts how the atoms share the space.", "Our own script averages the atoms' charges, and gives any maximum of the density on a bond between two like atoms of a non-metal or metalloid to those atoms.", "Electrons between the atoms, as in an electride, count as an atom's unless the density has a maximum there.", "The remaining notes are on the crystal's structure and ground state.", "r²SCAN puts the magnetic metals Cr, Fe and Co too low in energy beside many of their compounds, so one that has been made can seem unstable, most of all where that element is among its competing phases.", "r²SCAN can give a metal moments that are too large, or that the real one lacks, and can choose the wrong order."], "caution": "The crystal's structure or ground state is in some doubt; see the notes after the results.", "structure": {"cell": {"a": 5.033, "c": 7.783}, "sites": [["Zr", "4f", "1/3", "2/3", 0.0569], ["Fe", "2a", 0, 0, 0], ["Co", "6h", 0.8315, 0.663, 0.25]], "relaxed_in": "r²SCAN", "starting_structure": "a calculated one from the Alexandria database"}, "values": {"mean_charges_e": {"Zr": 1.36, "Fe": -0.31, "Co": -0.81}, "charges_of_unlike_sites_e": {"Co": {"from": -0.87, "to": -0.77}}, "mean_basin_volumes_Å3": {"Zr": 14.0, "Fe": 13.5, "Co": 14.6}}, "ground_state": {"method": "r²SCAN", "program": "our DFT code", "energy_above_hull_meV_per_atom": 64, "magnetic_order": "antiferromagnetic"}, "notes_on_the_results": {"notes": ["The remaining notes are on the crystal's structure and ground state.", "In its magnetic order, a distortion strains the crystal by up to 1.2% and shifts atoms by up to 0.01 Å, which is averaged out in the structure that is given."]}, "run_times": {"this_property": ["Our DFT code, r²SCAN single point with Bader charges (24 atoms, 350 k-points, spin-polarised): 1.8 min on 16 vCPUs (AMD EPYC)."]}}